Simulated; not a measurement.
{"series": "Exchange of hydroxide, oxide or water for C₄H₆O₆, to give Ti(IV) with 1 × L-tartrate, at a net charge of q", "what_changes": "the net charge q, by protons", "about": "These values are gathered from the members' own records, and the series may have further members that aren't given here. A pair of members is compared in the methods that have both. The methods disagree on it if two put it in opposite orders, each by more than any stated margin, and it's otherwise too close to tell if one is within that margin. Signs are counted likewise. A percentage is null where the mean size is within the margin. Agreement between methods doesn't show that they're right.", "quantities": [{"quantity": "log₁₀ K of exchange, with 12 outer waters", "methods_and_checks": ["Single points in def2-TZVPD and SMD water, with any CCSD(T) in a local approximation (DLPNO) and near its basis limit, on B3LYP-D4's structures and vibrations of the lowest forms that a learned potential proposed, at 25 °C. Any CCSD(T) has ωB97M-V's outer waters. All methods share their arrangements, which scatter by about 6 kJ/mol a solute, so small differences between members may be chance. We found too few measured constants of this sort to check it. As a rough guide, this is the check of our binding constants. Against 553 binding constants that were measured, or follow from measured constants, ωB97M-V's values with 12 outer waters were 2.5 powers of ten off on average (50% of their mean size), with a mean error of +1.8.", {"for": ["q = −2"], "about": "The local approximation can err more for a metal's oxo ions than for other species. On seven such reactions it was within 0.04 eV of canonical CCSD(T) for four, and off by 1.0, 2.2 and 2.3 powers of ten for the rest, the last being for HMnO₄'s pKa with no outer waters, which it puts at −2.0 against the canonical −4.3 (about 50% off)."}]}, {"quantity": "log₁₀ K of exchange, with no outer waters", "methods_and_checks": ["Single points in def2-TZVPD and SMD water, with any CCSD(T) in a local approximation (DLPNO) and near its basis limit, on B3LYP-D4's structures and vibrations of the lowest forms that a learned potential proposed, at 25 °C. Each species' form was chosen by ωB97M-V, allowing for outer waters, and so needn't be its lowest without them, or in another method. We found too few measured constants of this sort to check it. As a rough guide, this is the check of our binding constants. Against 553 binding constants that were measured, or follow from measured constants, ωB97M-V's values with no outer waters were 9.3 powers of ten off on average (185% of their mean size), with a mean error of +9.3.", {"for": ["q = −2"], "about": "The local approximation can err more for a metal's oxo ions than for other species. On seven such reactions it was within 0.04 eV of canonical CCSD(T) for four, and off by 1.0, 2.2 and 2.3 powers of ten for the rest, the last being for HMnO₄'s pKa with no outer waters, which it puts at −2.0 against the canonical −4.3 (about 50% off)."}]}, {"quantity": "the product's shortest bond from the centre to that ligand, in Å", "methods_and_checks": ["B3LYP-D4 in C-PCM water, with no outer waters. Each species' form was chosen by ωB97M-V, allowing for outer waters, and so needn't be its lowest without them, or in another method."], "members": [{"member": "q = +2", "note": "In [TiO(C₄H₆O₆)(H₂O)₄]²⁺.", "B3LYP-D4": 2.424}, {"member": "q = 0", "note": "In [Ti(C₄H₄O₆)(OH)₂(H₂O)₂].", "B3LYP-D4": 1.848}, {"member": "q = −2", "note": "In [Ti(C₄H₃O₆)(OH)₃(H₂O)]²⁻.", "B3LYP-D4": 1.905}]}]}